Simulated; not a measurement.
{"formula": "Cs2TiBr4F2", "space_group": "C2/m", "property": "refractive index and optical absorption", "method": {"name": "r²SCAN+rVV10 by independent particles, moved to HSE06's gap, without excitons, local fields, phonons or spin–orbit coupling", "program": "dft", "known_error": "In our tests on 54 crystals with direct gaps over 1.2 eV, it missed the refractive index measured below the gap by 3% on average, while Abbe numbers were about a quarter too high, and absorption near the edge was often only half the measured."}, "notes": ["The onsets share the error of HSE06's gap. We have no test on such crystals, and in our tests on other compounds of early transition metals HSE06 was usually wider than the measured gap, mostly an edge of absorption, by 0.4 to 1.0 eV.", "Coordinates of k are in the reciprocal axes of the conventional cell.", "The remaining notes are on the crystal's structure and ground state.", "The gap of a halide in r²SCAN+rVV10 is typically 25 to 35% too narrow, by our tests."], "values": {"refractive_index_at_long_wavelengths": 1.88, "electronic_permittivity": 3.52, "refractive_index_at_589_nm": 1.97, "refractive_index_at_589_nm_by_polarisation": {"at 51° from c": 1.76, "at 38° from a": 2.05, "along b": 2.08}, "birefringence_at_long_wavelengths": 0.224, "birefringence_at_589_nm": 0.324, "abbe_number": 9.6, "onset_of_direct_absorption_at_1_per_μm_eV": 3.04, "onset_above_band_gap_eV": 0.21, "onset_of_direct_absorption_at_10_per_μm_eV": 3.13, "direct_absorption_at_589_nm_per_μm": 0, "efficiency_of_an_ideal_solar_cell_0.5_μm_thick_by_direct_absorption_percent": 4.7}, "structure": {"cell": {"a": 12.077, "b": 7.463, "c": 6, "beta": 103.34}, "sites": [["Cs", "4i", 0.327, 0, 0.6588], ["Ti", "2a", 0, 0, 0], ["Br", "8j", 0.0938, 0.2414, 0.8095], ["F", "4i", 0.1237, 0, 0.244]], "relaxed_in": "r²SCAN+rVV10", "starting_structure": "a calculated one from the Alexandria database"}, "ground_state": {"method": "r²SCAN+rVV10", "program": "dft", "energy_above_hull_meV_per_atom": 42, "magnetic_order": "none"}, "notes_on_the_results": {"notes": ["Every transition is moved up by 0.92 eV, which makes the least direct gap 2.88 eV, as in HSE06. The band gap in HSE06 is 2.83 eV, and without phonons nothing is absorbed between the two.", "The transition across r²SCAN+rVV10's least direct gap, at a point near k = (0, 0, 0.28), is weak: its Kane energy 2|p|²/m is 0.01 eV, as a mean over polarisations. No transition at that point up to 3.0 eV higher has a mean Kane energy of 1 eV.", "Some polarisation reaches 1 per μm at 2.91 eV, and at 3.82 eV all of them do, a spread of 0.92 eV. The first polarisation lies along b and the last at 51° from a, 90° apart. In between, the strongest absorption falls back to 1.3 per μm, at 3.02 eV.", "Up to 10 eV, the mean ε₂, smoothed by 0.1 eV, has 5 peaks, of which the lowest in energy and the most prominent are 2.2 at 3.6 eV, 3.0 at 6.0 eV, 4.3 at 7.3 eV and 4.3 at 9.4 eV.", "Sunlight (AM1.5G) offers 2.9 mA/cm² above the band gap of 2.83 eV, of which a film 500 nm thick on a mirror, with no reflection at its front, absorbs 2.0 by direct transitions. With only the radiative loss of a perfect absorber with that gap, a film's efficiency would be 4.7%."]}, "run_times": {"this_property": ["HSE06 single point with band energies (9 atoms, 36 k-points, bands at 5 k-points): 11 s on 16 vCPUs (Intel Xeon).", "r²SCAN+rVV10 single point with independent-particle optics (9 atoms, 64 k-points, 88 bands, k·p interpolation between the k-points): 30 s on 4 vCPUs (AMD EPYC).", "r²SCAN+rVV10 single point with independent-particle optics (9 atoms, 64 k-points, 1 k-point for the optics, 23 empty bands): 17 s on 4 vCPUs (AMD EPYC).", "Together these used 6.1 vCPU-minutes."]}}